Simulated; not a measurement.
{"material": "amorphous SiO₂/largely crystalline HfO₂ with an oxide layer of 75% Li and 25% Sr", "family": "dipole layers between amorphous silica and largely crystalline hafnia", "design": {"dopant": "Sr", "codopant": "Li", "share": 75}, "added_cations_1e14_per_cm2": {"Li": 5.44, "Sr": 1.81}, "method": "Learned potentials made this structure. NEP89 quenched the two films, and PET-MAD relaxed them, and then, with every mass set to 25 u, melted the middle of the stack at 5000 K, held it at 3200 K for 4.5 ps, cooled it to 1400 K in 9 ps and then to 100 K, and relaxed it. r²SCAN at 500 eV (PAW, Γ point, dipole correction) then relaxed it for up to 12 steps, towards 0.12 eV/Å. Atoms tagged 0 stayed where the potentials put them, and those tagged 2 moved as one body. The undoped stacks' and crystalline oxides' values were calculated beforehand in the DFT code, with the same PAW files. A threshold shift is the vacuum step of a blank, which is the same stack with a layer of HfO₂, less this stack's.", "check_against_measurements": "This method missed its check: for six elements, differences between mean shifts were 0.32 V off, where 0.25 was allowed and predicting no change gives 0.44. That supports a large change's direction, and not its size. The other quantities are unchecked. No measured shift was compared for Li. Measured with Sr alone, in other stacks: the most negative of five caps of unknown dose (Kirsch et al., Applied Physics Letters, 2008), whose shifts were 0.25 to 0.6 V in size (Sivasubramani et al., VLSI Symposium 2007).", "limits": "There is no silicon channel, gate metal or fixed charge, and the layer was put at the interface by hand. The potentials have no explicit long-range electrostatics. PET-MAD's energies favour large dipoles more than r²SCAN's do, so it probably exaggerates differences between layers. The slab's free faces can set its gap. The melt's height is fixed by an assumed volume for each oxide, which the added thickness mostly repeats.", "note": "This is one small glass. Its step scatters from glass to glass by 0.6 to 1.2 V, depending on the layer, so only the mean of many is a prediction. A state's shares are as the DFT code divides it among the atoms, and another division would give other shares.", "zero_of_the_shifts": "The blank only adds HfO₂ to HfO₂, which should shift nothing, yet its vacuum step lies 0.26 ± 0.05 V from that of the stack with no layer, for an unknown cause. So the zero of these shifts is unsure by about that much, and those from the blank were mostly more negative than the measured ones.", "threshold_shift_of_all_cells_V": {"mean": -1.035, "standard_error": 0.076, "cells": 128, "mean_from_the_stack_with_no_layer": -0.77}, "r2SCAN": {"vacuum_step_hafnia_less_silica_eV": -1.562, "slab_gap_eV": 4.379, "highest_filled_state_shares": {"O": 0.94, "Si": 0.04, "Hf": 0.0, "Li": 0.01, "Sr": 0.01}, "lowest_empty_state_shares": {"O": 0.39, "Si": 0.0, "Hf": 0.61, "Li": 0.0, "Sr": 0.0}, "threshold_shift_V": -0.056, "largest_force_left_eV_per_angstrom": 0.108, "dopants": {"Li": {"effective_coordination_number": 2.88, "oxygen_bond_angstrom": 1.951, "share_of_its_oxygens_on_Si": 0.4, "share_of_its_oxygens_on_Hf": 0.67}, "Sr": {"effective_coordination_number": 4.32, "oxygen_bond_angstrom": 2.5, "share_of_its_oxygens_on_Si": 0.38, "share_of_its_oxygens_on_Hf": 0.75}}, "Si_O_Si_bridges": 44, "oxygens_on_one_Si": 8, "O_O_bonds": 0}, "structure_from_the_learned_potentials": {"cell_angstrom": [10.5, 10.5, 28.0], "elements": "O O O O Si O Si O O O O O Si O O Si Si Si O Si Si O O O Si O Si O O Si O O O Si O O O O O Si Si O O Si O O O O O Si Si O O O O O O Si Si O Si O O O Si Si O O Si O O Si O O Hf Hf O O O O O O O O O Hf Hf O Hf O Hf Hf Hf Hf O O Hf O Hf O O O O O O O O Hf Hf O Hf Hf Hf O O O Hf O O O O O O Hf O Hf O O O O O O Hf Hf O O O Hf O O O O Hf Hf Li Li Li Sr Li Li O O O Sr O Li O", "tags": "1011000011011110101110010000111011011111000100010111010000001110010100101121121211222112121112222122121112122222112222212112111112122121111222121111111111111", "positions_angstrom": [[4.296, 8.66, 10.105], [8.443, 6.073, 7.903], [4.953, 3.785, 11.86], [5.805, 10.161, 12.044], [9.724, 2.888, 8.385], [2.887, 0.908, 8.089], [4.263, 3.494, 7.057], [10.034, 6.24, 5.893], [0.52, 9.302, 10.278], [2.19, 2.832, 12.987], [4.219, 4.968, 6.39], [9.506, 6.536, 10.518], [3.346, 1.795, 9.378], [4.725, 6.062, 10.575], [0.598, 5.891, 12.496], [7.697, 0.242, 5.914], [1.528, 3.011, 11.548], [8.454, 5.959, 6.27], [7.874, 1.417, 11.622], [1.918, 5.817, 11.553], [4.624, 5.318, 12.064], [3.634, 6.554, 8.252], [2.22, 6.694, 6.087], [10.312, 0.566, 11.95], [1.938, 1.7, 7.003], [7.77, 4.581, 5.68], [6.352, 8.117, 6.174], [4.83, 7.526, 6.03], [7.551, 4.87, 10.169], [7.217, 10.446, 11.286], [6.65, 7.836, 14.651], [3.028, 2.708, 6.301], [8.894, 8.758, 8.988], [8.82, 5.456, 9.402], [8.655, 2.882, 7.197], [9.341, 1.828, 9.585], [8.291, 5.814, 15.42], [3.122, 5.713, 12.655], [2.101, 2.0, 10.395], [9.445, 1.78, 11.207], [7.491, 9.409, 8.557], [9.236, 10.458, 5.471], [0.541, 7.594, 7.988], [10.052, 9.525, 11.574], [6.641, 9.567, 5.442], [3.904, 3.24, 8.649], [10.012, 4.357, 9.019], [6.771, 10.114, 9.786], [6.643, 8.289, 7.757], [3.761, 7.139, 9.795], [8.124, 7.164, 14.558], [10.481, 8.288, 12.49], [7.672, 0.173, 7.548], [8.413, 9.389, 11.613], [0.144, 10.117, 7.756], [0.609, 8.67, 5.587], [5.844, 3.1, 6.886], [0.024, 8.908, 8.836], [0.727, 7.261, 6.388], [7.322, 1.73, 5.362], [9.844, 6.825, 12.094], [1.869, 4.421, 10.794], [2.278, 6.993, 10.506], [1.306, 0.767, 5.83], [0.179, 10.134, 6.125], [4.336, 10.014, 11.102], [0.671, 2.4, 7.803], [8.506, 6.642, 12.99], [3.73, 6.478, 6.654], [7.495, 7.1, 5.628], [4.438, 0.892, 10.169], [7.357, 3.101, 6.268], [7.986, 7.44, 17.611], [7.912, 3.64, 16.983], [7.56, 7.061, 22.21], [1.094, 3.672, 18.449], [5.59, 6.08, 13.095], [8.708, 1.812, 22.638], [5.334, 3.532, 16.83], [9.034, 3.563, 20.825], [7.585, 5.291, 18.762], [2.342, 8.706, 18.242], [3.458, 5.308, 22.635], [1.06, 3.559, 20.632], [1.021, 8.811, 22.59], [1.208, 10.463, 18.386], [8.942, 1.763, 16.97], [8.709, 8.81, 22.638], [6.56, 3.517, 18.51], [6.309, 3.564, 20.625], [4.767, 7.033, 14.824], [4.122, 1.759, 16.758], [1.183, 7.149, 18.539], [7.56, 3.562, 22.211], [3.464, 8.815, 22.634], [6.268, 8.813, 22.579], [4.9, 8.814, 21.105], [10.328, 3.614, 16.947], [10.152, 8.812, 21.116], [3.463, 1.812, 22.634], [10.324, 8.859, 18.924], [3.78, 3.562, 20.817], [7.712, 1.799, 18.641], [4.259, 1.612, 14.815], [2.564, 0.553, 17.062], [3.784, 7.062, 20.825], [2.776, 3.234, 17.414], [4.899, 1.814, 21.104], [7.563, 0.06, 22.211], [1.019, 1.813, 22.593], [10.151, 1.813, 21.117], [2.313, 3.56, 22.215], [6.393, 0.132, 18.52], [7.955, 1.608, 15.348], [9.032, 7.065, 20.82], [6.263, 5.312, 22.582], [2.313, 7.062, 22.215], [6.31, 7.06, 20.623], [1.062, 7.064, 20.631], [5.072, 5.223, 18.967], [3.783, 0.064, 20.818], [2.33, 5.534, 18.311], [5.263, 0.098, 16.904], [2.318, 0.061, 22.216], [5.155, 6.718, 16.836], [6.302, 6.949, 18.505], [9.078, 8.407, 14.996], [0.278, 1.808, 18.919], [5.12, 1.822, 18.915], [1.016, 5.316, 22.583], [3.5, 5.459, 15.313], [8.706, 5.314, 22.634], [4.897, 5.311, 21.107], [3.908, 4.996, 17.186], [6.267, 1.814, 22.578], [5.504, 8.792, 18.977], [10.353, 5.312, 18.997], [9.005, 5.372, 17.276], [7.919, 10.173, 17.31], [9.036, 0.062, 20.825], [1.062, 0.061, 20.635], [6.311, 0.061, 20.625], [9.335, 8.786, 16.938], [10.147, 5.315, 21.11], [5.873, 3.991, 10.138], [7.191, 5.745, 11.879], [2.411, 4.457, 14.091], [2.355, 0.101, 14.212], [7.024, 3.29, 15.415], [3.752, 9.238, 16.984], [3.885, 8.718, 14.985], [10.356, 3.017, 11.677], [10.499, 6.987, 16.954], [6.304, 10.351, 14.738], [3.185, 10.057, 12.154], [4.103, 2.527, 13.057], [10.418, 0.089, 16.814]]}, "structure_after_r2SCAN": {"cell_angstrom": [10.5, 10.5, 28.0], "elements": "O O O O Si O Si O O O O O Si O O Si Si Si O Si Si O O O Si O Si O O Si O O O Si O O O O O Si Si O O Si O O O O O Si Si O O O O O O Si Si O Si O O O Si Si O O Si O O Si O O Hf Hf O O O O O O O O O Hf Hf O Hf O Hf Hf Hf Hf O O Hf O Hf O O O O O O O O Hf Hf O Hf Hf Hf O O O Hf O O O O O O Hf O Hf O O O O O O Hf Hf O O O Hf O O O O Hf Hf Li Li Li Sr Li Li O O O Sr O Li O", "tags": "1011000011011110101110010000111011011111000100010111010000001110010100101121121211222112121112222122121112122222112222212112111112122121111222121111111111111", "positions_angstrom": [[4.368, 8.645, 10.068], [8.443, 6.073, 7.903], [4.977, 3.674, 11.729], [5.835, 10.143, 12.02], [9.724, 2.888, 8.385], [2.887, 0.908, 8.089], [4.263, 3.494, 7.057], [10.034, 6.24, 5.893], [0.534, 9.312, 10.265], [2.277, 2.815, 12.958], [4.219, 4.968, 6.39], [9.576, 6.534, 10.458], [3.354, 1.788, 9.378], [4.789, 6.034, 10.526], [0.708, 5.886, 12.466], [7.697, 0.242, 5.914], [1.575, 2.995, 11.542], [8.454, 5.959, 6.27], [7.901, 1.436, 11.623], [2.026, 5.784, 11.538], [4.715, 5.212, 11.97], [3.634, 6.554, 8.252], [2.22, 6.694, 6.087], [10.328, 0.558, 11.935], [1.938, 1.7, 7.003], [7.77, 4.581, 5.68], [6.352, 8.117, 6.174], [4.83, 7.526, 6.03], [7.592, 4.845, 10.158], [7.242, 10.466, 11.272], [6.906, 7.556, 14.653], [3.028, 2.708, 6.301], [8.892, 8.762, 9.001], [8.842, 5.456, 9.386], [8.655, 2.882, 7.197], [9.348, 1.834, 9.588], [8.6, 5.51, 15.322], [3.244, 5.646, 12.618], [2.1, 1.972, 10.38], [9.483, 1.781, 11.207], [7.491, 9.409, 8.557], [9.236, 10.458, 5.471], [0.541, 7.594, 7.988], [10.068, 9.519, 11.564], [6.641, 9.567, 5.442], [3.904, 3.24, 8.649], [10.012, 4.357, 9.019], [6.794, 10.146, 9.778], [6.643, 8.289, 7.757], [3.82, 7.125, 9.784], [8.372, 6.89, 14.519], [10.503, 8.261, 12.442], [7.672, 0.173, 7.548], [8.422, 9.403, 11.638], [0.144, 10.117, 7.756], [0.609, 8.67, 5.587], [5.844, 3.1, 6.886], [0.024, 8.908, 8.836], [0.727, 7.261, 6.388], [7.322, 1.73, 5.362], [9.946, 6.78, 12.025], [1.922, 4.398, 10.766], [2.354, 6.988, 10.519], [1.306, 0.767, 5.83], [0.179, 10.134, 6.125], [4.369, 9.987, 11.08], [0.671, 2.4, 7.803], [8.633, 6.477, 12.917], [3.73, 6.478, 6.654], [7.495, 7.1, 5.628], [4.447, 0.877, 10.16], [7.357, 3.101, 6.268], [8.4, 7.121, 17.511], [8.372, 3.279, 16.858], [8.032, 6.709, 22.075], [1.517, 3.335, 18.305], [5.752, 5.901, 12.991], [9.18, 1.459, 22.503], [5.769, 3.197, 16.674], [9.506, 3.21, 20.69], [8.008, 4.955, 18.605], [2.755, 8.348, 18.101], [3.93, 4.956, 22.501], [1.532, 3.206, 20.497], [1.493, 8.458, 22.456], [1.626, 10.11, 18.264], [9.362, 1.396, 16.854], [9.181, 8.457, 22.503], [6.995, 3.178, 18.369], [6.781, 3.211, 20.491], [5.02, 6.764, 14.767], [4.538, 1.441, 16.618], [1.604, 6.795, 18.398], [8.033, 3.209, 22.077], [3.936, 8.463, 22.5], [6.74, 8.46, 22.444], [5.372, 8.461, 20.97], [10.791, 3.305, 16.784], [10.624, 8.46, 20.981], [3.935, 1.46, 22.499], [10.759, 8.507, 18.796], [4.252, 3.209, 20.682], [8.135, 1.469, 18.525], [4.519, 1.312, 14.684], [3.011, 0.215, 16.998], [4.256, 6.71, 20.69], [3.202, 2.89, 17.304], [5.371, 1.461, 20.97], [8.035, -0.292, 22.076], [1.491, 1.461, 22.458], [10.623, 1.46, 20.982], [2.785, 3.208, 22.08], [6.816, -0.196, 18.388], [8.353, 1.241, 15.25], [9.504, 6.712, 20.685], [6.735, 4.96, 22.447], [2.785, 6.709, 22.081], [6.782, 6.708, 20.489], [1.534, 6.712, 20.496], [5.51, 4.863, 18.839], [4.255, -0.288, 20.683], [2.75, 5.184, 18.193], [5.717, -0.199, 16.747], [2.79, -0.291, 22.082], [5.505, 6.401, 16.746], [6.711, 6.611, 18.371], [9.37, 8.1, 14.92], [0.686, 1.459, 18.773], [5.559, 1.488, 18.791], [1.488, 4.964, 22.448], [3.81, 5.157, 15.242], [9.178, 4.962, 22.5], [5.369, 4.959, 20.972], [4.329, 4.647, 17.073], [6.739, 1.462, 22.444], [5.93, 8.458, 18.84], [10.774, 4.969, 18.859], [9.424, 5.034, 17.136], [8.396, 9.859, 17.258], [9.508, -0.291, 20.691], [1.534, -0.292, 20.501], [6.783, -0.292, 20.49], [9.752, 8.442, 16.834], [10.619, 4.962, 20.976], [5.974, 3.874, 10.083], [7.3, 5.648, 11.855], [2.554, 4.354, 14.068], [2.577, -0.24, 14.32], [7.465, 2.957, 15.294], [4.179, 8.937, 16.912], [4.139, 8.435, 14.938], [10.401, 3.011, 11.682], [10.917, 6.642, 16.806], [6.65, 10.056, 14.574], [3.217, 9.979, 12.127], [4.185, 2.346, 12.967], [10.888, -0.28, 16.643]]}, "run_times": ["melt and quench of 2 cells with the learned potential PET-MAD, 64 runs (157 atoms): 3,216 to 5,076 s each on 4 vCPUs (AMD EPYC).", "r²SCAN relaxation, 128 runs (157 atoms): 80 to 782 s each on 16 vCPUs (AMD EPYC, Intel Xeon).", "HSE06 single point, 4 runs (157 atoms): 375 to 654 s each on 16 vCPUs (AMD EPYC)."]}